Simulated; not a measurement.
{"formula": "Ta2CrRh", "space_group": "P4/mmm", "property": "orbital make-up of the electronic states", "method": {"name": "r²SCAN, with Löwdin's projections of the states", "program": "our DFT code", "known_error": "In our tests on 61 crystals, our DFT code and VASP agreed within 0.05 eV on a centre and 1 point on a share nine times in ten, but another choice of orbitals often changes a share by 10 to 60% of itself, and typically moves a centre by 0.1 eV, or by 0.3 for an early metal's d and 0.7 for a metal's p."}, "notes": ["Our DFT code projects the states on free atoms' orbitals, made orthogonal by Löwdin's method, and our own script averages over energy, so counts and shares are approximate.", "A shell's centre is the mean energy of the middle 80% of its filled states, over all its element's atoms, and its marks are the means around their 10% and 90% points. Its count includes its share of the bonds, so a formally empty shell has one too.", "Energies are from the Fermi level, and states are counted down to −12 eV, or −17 for Ta 5d and Cr 3d. A shell may have gaps between its marks, so its centre is a mean and needn't be a level. Weight in a distant band can pull a mark far out, and the centre too.", "Densities of states are of both spins, and are converged to about 5%, except beside narrow peaks and in dips. Those at the Fermi level are averaged over about 0.1 eV, so beside a steep edge they take in its tail.", "The rest of the states lies in shells that aren't named, such as most elements' outer s, or in no orbital, as between the atoms. Most metals' empty p shells aren't projected on, so their neighbours' counts and shares take in part of that weight.", "These states are calculated without spin–orbit coupling, which would split Ta 5d.", "The remaining notes are on the crystal's structure and ground state.", "r²SCAN puts the magnetic metals Cr, Fe and Co too low in energy beside many of their compounds, so one that has been made can seem unstable, most of all where that element is among its competing phases."], "structure": {"cell": {"a": 3.116, "c": 6.266}, "sites": [["Ta", "2g", 0, 0, 0.2354], ["Cr", "1c", 0.5, 0.5, 0], ["Rh", "1d", 0.5, 0.5, 0.5]], "relaxed_in": "r²SCAN", "starting_structure": "a calculated one from the Alexandria database"}, "values": {"filled_shells": {"Ta 5d": {"electrons_per_atom": 3.8, "centre_eV": -3.0, "lower_mark_eV": -5.2, "upper_mark_eV": -0.9}, "Cr 3d": {"electrons_per_atom": 5.3, "centre_eV": -1.91, "lower_mark_eV": -3.9, "upper_mark_eV": -0.7}, "Rh 4d": {"electrons_per_atom": 8.2, "centre_eV": -3.75, "lower_mark_eV": -5.3, "upper_mark_eV": -1.6}}, "states_at_the_fermi_level_per_eV_per_atom": 0.73, "mean_states_per_eV_per_atom_in_ranges_from_the_fermi_level": {"−1.5 to 0 eV": 0.76, "−0.3 to 0 eV": 0.68, "0 to 0.3 eV": 0.72, "0 to 1.5 eV": 0.91}, "shares_at_the_fermi_level_percent": {"Ta 5d": 45, "Rh 4d": 27, "Cr 3d": 15, "the rest": 13}, "states_at_the_fermi_level_per_eV_per_atom_of_its_element": {"Ta 5d": 0.66, "Cr 3d": 0.42, "Rh 4d": 0.79}}, "ground_state": {"method": "r²SCAN", "program": "our DFT code", "energy_above_hull_meV_per_atom": 66, "magnetic_order": "none"}, "notes_on_the_results": {"notes": ["Within 1.5 eV of the Fermi level the density of states, per eV and atom and averaged over about 0.1 eV, is highest (1.51) at the lower end of that range. Within 1.5 eV of the Fermi level it is lowest (0.38) at −0.40 eV."]}, "run_times": {"this_property": ["Our DFT code, r²SCAN single point with density of states (4 atoms, 726 k-points, 4,851-point k-mesh for the density of states): 26 s on 4 vCPUs (AMD EPYC)."]}}